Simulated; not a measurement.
{"property": "binding energies and charge levels of a defect pair", "host": "wurtzite ZnO", "formula": "ZnO", "space_group": "P6_3mc", "defect": "Mg on a site of Zn next to an interstitial Zn", "symbol": "Mg_Zn–Zn_i", "method": "The defects' values and the gaps are calculated by DFT, and not measured. The main ones are the hybrid HSE06's, with PBE0's and r²SCAN's beside them where those were obtained. The program is the DFT code, a plane-wave PAW code, at 420 eV, with one mean-value k-point in each supercell. In every functional the cell is held at r²SCAN's lattice, and the host's sites and the distances between them are r²SCAN's. At each charge r²SCAN relaxed many starts in the small cell (sites, bonds made or broken, spins and random moves), and the best of those in the main cell. HSE06 then relaxed the best few at the charges that might be stable, with further starts where a carrier might settle on one atom. PBE0, whose gap is wider, relaxed HSE06's lowest states again. Charged cells have Kumagai and Oba's correction (Phys. Rev. B 89, 195205), by our own code, with the static permittivity. Band edges are the perfect crystal's in the same functional, a hybrid's from a coarse mesh plus r²SCAN's change to a fine one, and they aren't shifted to the measured gap. As a check of the size, r²SCAN's lowest structures were relaxed again in the large cell. There is no spin–orbit coupling, dispersion term or vibrational energy. Each run's spin is collinear and fixed. Open shells with no net spin were tried only on dangling bonds in a covalent crystal, or where some moments had turned over by themselves. Holes on separate anions were mostly tried only with parallel spins, so their net spin is undecided.", "known_error": "Against 60 measured levels of pairs, most of them in Si and none a deep one in an oxide, this method's HSE06 missed by 0.09 eV on average and by at most 0.42, so close levels or spins may be in the wrong order, and 14 of the 60 came out metastable or at or beyond a band's edge. Against 18 measured binding energies HSE06 missed by 0.21 eV on average and by at most 0.74, nearly always binding too strongly. Other functionals' values weren't checked against measurements. Levels in wide-gap oxides and nitrides are probably less sure, since they move with the share of exact exchange. The large cell moved about 95% of r²SCAN's levels and bindings by 0.09 eV or less, though it tends to move a layered host's further. Searching 61 defects again, with three times the random moves, found a lower state in HSE06 for 5 of them, by 0.2 to 0.5 eV, and at 7 of 183 stable charges.", "definitions": "The two parts are nearest neighbours of their kinds of site, and an interstitial lies beside its partner or on an atom beside it. A binding energy is the separate parts' energy less the pair's, so it's positive where they attract. At a fixed charge the parts share it in the cheapest way that their counted states allow, which may leave a hole (h⁺) or an electron (e⁻) to the crystal. At a given Fermi level each has its own stable charge, and electrons come and go at that level. A neutral defect is the lowest of its neutral state and its charged ones with their carriers given to the crystal, at the band's edge or self-trapped. Each charge has the lowest sites, shape and spin that were found for it, so a level may join states on unlike sites. Levels are thermodynamic. Stable charges, structures and unlabelled values are HSE06's. A level at or just beyond an edge is of a localised state, and may lie inside the real gap, above all where HSE06's is too narrow. Another functional's values are for the same charges, from its own valence band, and may lie outside its own gap. They're left out where no such state was obtained in it, or its lowest isn't counted. A state isn't counted if a carrier has over 30% of its weight spread on the far half of the atoms, so shallow, hydrogen-like levels are missing, and such a donor or acceptor shows as charged across the gap. Nor is one in which the host breaks down at an extreme charge, by joining its anions with more holes than the parts bring or by further atoms leaving their sites, though most that have a milder charge's shape do count, as do most pairs with v_O at +2. Such states weren't searched in full. A state's energy is its cell's less the perfect cell's, with its electrons exchanged at the valence band's top and no reservoir for its atoms. Its nearest atoms are in Å from its middle. An atom's moment is the spin in its share of the cell, which can be a neighbour's dangling bond's. A small v is a vacancy.", "notes_with_values_in_HSE06_unless_they_name_another_method": ["Some of these results are doubtful; see the notes after them."], "band_gap_eV": {"HSE06": 2.53, "PBE0": 3.21, "r2SCAN": 1.24}, "binding_energies": {"at_fixed_charge": [{"reaction": "Mg_Zn(0) + Zn_i(+2) → Mg_Zn–Zn_i(+2)", "binding_eV": {"HSE06": 0.19, "PBE0": 0.19, "r2SCAN": 0.1, "r2SCAN_in_the_large_cell": 0.11}}], "by_fermi_level_in_HSE06": [{"fermi_level": "the valence band's top", "reaction": "Mg_Zn(0) + Zn_i(+2) → Mg_Zn–Zn_i(+2)", "binding_eV": {"HSE06": 0.19}}, {"fermi_level": "mid-gap", "reaction": "Mg_Zn(0) + Zn_i(+2) → Mg_Zn–Zn_i(+2)", "binding_eV": {"HSE06": 0.19}}, {"fermi_level": "the conduction band's bottom", "reaction": "Mg_Zn(0) + Zn_i(+2) → Mg_Zn–Zn_i(+2)", "binding_eV": {"HSE06": 0.19}}], "between_neutral_defects_in_HSE06": {"binding_eV": {"HSE06": 0.19}, "with_their_carriers_in_the_crystal": ["Mg_Zn–Zn_i(+2)", "Zn_i(+2)"]}}, "stable_charges_in_HSE06": [2], "charge_transition_levels": [], "parts_alone": {"Mg_Zn": {"stable_charges_in_HSE06": [0], "charge_transition_levels": []}, "Zn_i": {"stable_charges_in_HSE06": [2], "charge_transition_levels": []}}, "states": [{"method": "HSE06", "charge": 2, "stable_for_fermi_levels_eV": [0.0, 2.53], "net_spin_μB": 0, "structure": "One Mg lies between the sites, with 6 O at 2.03 to 2.21 Å and 6 Zn at 2.42 to 2.71 Å.", "energy_eV": {"HSE06": -1928.302}, "of_which_Kumagai_Oba_correction_eV": 0.916, "nearest_atoms": ["Mg 0.00 0.00 0.00", "O 0.00 1.75 1.02", "O 1.52 -0.88 1.01", "O -1.52 -0.88 1.01", "O 0.00 -1.73 -1.37", "O 1.50 0.87 -1.37", "O -1.50 0.87 -1.37", "Zn 1.89 -1.09 -1.05", "Zn -1.89 -1.09 -1.05", "Zn 0.00 2.18 -1.05", "Zn 0.00 -1.98 1.85", "Zn 1.71 0.98 1.86", "Zn -1.71 0.98 1.86"], "next_state_found": {"method": "HSE06", "higher_by_eV": {"HSE06": 0.16}, "net_spin_μB": 0, "structure": "One Zn lies between the sites, with 6 O at 2.01 to 2.34 Å and 6 Zn at 2.42 to 2.68 Å. One Mg lies on a 4-fold site of Zn, with 4 O at 1.95 to 2.03 Å. Those two atoms are 4.03 Å apart."}}], "search": {"charges_tried": [0, 1, 2], "r2SCAN_relaxations_in_the_small_cell": 207, "r2SCAN_relaxations_in_the_main_cell": 11, "HSE06_relaxations": 3}, "host_crystal": {"lattice": "relaxed in r²SCAN", "primitive_cell_Å": ["3.2351 0.0000 0.0000", "-1.6176 2.8017 0.0000", "0.0000 0.0000 5.2112"], "atoms_Å": ["Zn 0.0000 1.8678 5.2096", "Zn 1.6176 0.9339 2.6040", "O 0.0000 1.8678 1.9767", "O 1.6176 0.9339 4.5823"], "static_permittivity_in_r2SCAN_xx_yy_zz": [8.8, 8.8, 9.7], "supercells": {"small": {"atoms": 72, "nearest_image_Å": 10}, "main": {"atoms": 140, "nearest_image_Å": 12.4, "matrix": [[2, 4, -1], [1, -3, -1], [-4, -3, -1]], "k_point": [0.23, -0.23, 0.25]}, "large": {"atoms": 280, "nearest_image_Å": 16}}}, "notes_on_the_results": {"notes_with_values_in_HSE06_unless_they_name_another_method": ["Mg_Zn–Zn_i(+2) is simply an interstitial Mg, since the Zn has taken the site back, so its binding is the gain from that exchange."]}, "run_times": ["search of many r²SCAN relaxations, four at a time, in the small cell, 6 runs (72 to 73 atoms): 725 to 1,654 s each on 16 vCPUs (AMD EPYC, Intel Xeon).", "r²SCAN relaxation, in the main cell, 12 runs: 40 to 198 s each on 8 vCPUs (AMD EPYC, Intel Xeon).", "HSE06 band edges, in the primitive cell (4 atoms): 8 s on 32 vCPUs (AMD EPYC).", "r²SCAN band edges, in the primitive cell, 2 runs (4 atoms): 5 to 10 s each on 32 vCPUs (AMD EPYC).", "HSE06 relaxation, in the main cell, 4 runs: 5 to 6 s each on one H100.", "r²SCAN relaxation, in the large cell: 57 s on 32 vCPUs (AMD EPYC).", "r²SCAN relaxation, in the large cell: 6 s on one H100.", "PBE0 relaxation, in the main cell, 2 runs: 5 to 6 s each on one H100.", "PBE0 band edges, in the primitive cell (4 atoms): 7 s on 32 vCPUs (AMD EPYC)."]}